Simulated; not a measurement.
{"formula": "Cu2HgSiSe3S", "space_group": "Cm", "property": "Seebeck coefficient against doping and temperature", "of": {"carriers": "holes"}, "method": {"name": "Boltzmann equation at a constant relaxation time, on r²SCAN's bands with spin–orbit coupling", "program": "The DFT code and BoltzTraP2 26.3.1", "known_error": "In our tests on 18 doped crystals with gaps under 1 eV in r²SCAN, it missed 76 measured coefficients by 24 μV/K in the median, and nine in ten by under 100."}, "notes": ["BoltzTraP2 interpolated the bands from 584 k-points that symmetry leaves distinct, and misses further points near the edges by about 1 meV.", "The undoped values hang on the gap, and the coefficient above all on the assumption that electrons and holes have the same relaxation time. At 300 K they hold only for a perfect crystal, since a real one's defects can outnumber so few carriers.", "Each mass is that of one parabolic band with as many holes and the same conductivity or Seebeck coefficient. Those are of the holes alone, and count the undoped crystal's own among them.", "The values without an axis are for grains of all orientations side by side. In so low a symmetry the axes are the conductivity's principal ones, which are found anew at each doping and temperature.", "While one sign of carrier conducts, the coefficient depends on how the relaxation time changes with energy, and not on its length. The second set of values has scattering in proportion to the density of states, which in doped crystals missed measurements by more, nearly always falling short, and sometimes had the wrong sign.", "Doping only moves the Fermi level in the static crystal's bands, which is crude at 10²¹ per cm³. Phonon drag and polarons are left out, and whether the crystal can be so doped or so heated isn't calculated.", "The remaining notes are on the crystal's structure and ground state.", "r²SCAN puts Cu's and Ag's filled d levels too high, so such a compound's gap is typically 0.6 to 1.1 eV too narrow, and can close."], "caution": "Some of these results are doubtful; see the notes after them.", "values": {"net_doping_per_cm3": [1e+18, 1e+19, 1e+20, 1e+21], "seebeck_coefficient_microvolt_per_K": {"300 K": [539, 347, 182, 82], "600 K": [-11, 456, 301, 148], "900 K": [-134, 67, 353, 191]}, "seebeck_coefficient_with_scattering_by_density_of_states_microvolt_per_K": {"300 K": [404, 227, 89, 18], "600 K": [-313, -186, 164, 54], "900 K": [-172, -220, -121, 83]}, "seebeck_coefficient_by_axis_microvolt_per_K": {"best conducting": {"300 K": [516, 323, 162, 67], "600 K": [63, 437, 273, 132], "900 K": [-154, 102, 334, 179]}, "second": {"300 K": [564, 370, 195, 88], "600 K": [-44, 464, 313, 156], "900 K": [-118, 42, 360, 198]}, "third": {"300 K": [594, 400, 227, 98], "600 K": [-82, 487, 343, 164], "900 K": [-127, 53, 374, 199]}}, "conductivity_over_relaxation_time_1e18_per_ohm_m_s": {"300 K": [0.037, 0.36, 3.3, 27], "600 K": [0.11, 0.3, 2.8, 24], "900 K": [0.82, 0.64, 2.4, 21]}, "conductivity_over_relaxation_time_by_axis_1e18_per_ohm_m_s": {"best conducting": {"300 K": [0.066, 0.64, 5.3, 33], "600 K": [0.13, 0.43, 3.9, 29], "900 K": [0.95, 0.72, 3.0, 24]}, "second": {"300 K": [0.031, 0.31, 3.1, 28], "600 K": [0.12, 0.3, 2.8, 26], "900 K": [0.87, 0.72, 2.5, 23]}, "third": {"300 K": [0.014, 0.14, 1.5, 20], "600 K": [0.081, 0.18, 1.7, 18], "900 K": [0.64, 0.49, 1.7, 16]}}, "undoped_seebeck_coefficient_microvolt_per_K": {"300 K": -416, "600 K": -202, "900 K": -149}, "undoped_seebeck_coefficient_with_scattering_by_density_of_states_microvolt_per_K": {"300 K": -571, "600 K": -265, "900 K": -166}, "undoped_seebeck_coefficient_by_axis_microvolt_per_K": {"best conducting": {"300 K": -297, "600 K": -220, "900 K": -168}, "second": {"300 K": -465, "600 K": -158, "900 K": -136}, "third": {"300 K": -529, "600 K": -235, "900 K": -139}}, "undoped_conductivity_over_relaxation_time_1e18_per_ohm_m_s": {"300 K": 0.0016, "600 K": 0.15, "900 K": 0.87}, "undoped_conductivity_over_relaxation_time_by_axis_1e18_per_ohm_m_s": {"best conducting": {"300 K": 0.0019, "600 K": 0.17, "900 K": 1.0}, "second": {"300 K": 0.0018, "600 K": 0.16, "900 K": 0.91}, "third": {"300 K": 0.0013, "600 K": 0.12, "900 K": 0.68}}, "undoped_carriers_of_each_sign_per_cm3": {"300 K": 5900000000000000.0, "600 K": 6.9e+17, "900 K": 5.2e+18}, "fermi_level_below_the_valence_band_top_eV": {"300 K": [-0.09, -0.02, 0.05, 0.18], "600 K": [-0.24, -0.14, -0.01, 0.15], "900 K": [-0.33, -0.27, -0.1, 0.1]}, "conductivity_mass_in_electron_masses": {"300 K": [0.76, 0.77, 0.85, 1.0], "600 K": [0.97, 0.97, 1.0, 1.2], "900 K": [1.2, 1.2, 1.2, 1.3]}, "seebeck_mass_in_electron_masses": {"300 K": [1.4, 1.5, 1.8, 2.9], "600 K": [2.3, 2.3, 2.4, 3.0], "900 K": [2.7, 2.7, 2.7, 3.0]}, "highest_power_factor_over_relaxation_time_1e10_W_per_m_K2_s": {"300 K": 18, "600 K": 54, "900 K": 76}, "doping_at_that_power_factor_per_cm3": {"300 K": 1e+21, "600 K": 1e+21, "900 K": 1e+21}, "seebeck_coefficient_at_that_power_factor_microvolt_per_K": {"300 K": 82, "600 K": 148, "900 K": 191}, "with_a_coefficient_of_at_least_100_microvolt_per_K": {"highest_power_factor_over_relaxation_time_1e10_W_per_m_K2_s": {"300 K": 16}, "doping_at_that_power_factor_per_cm3": {"300 K": 6e+20}, "seebeck_coefficient_at_that_power_factor_microvolt_per_K": {"300 K": 100}}, "gap_of_these_bands_eV": 0.35}, "structure": {"cell": {"a": 8.026, "b": 8.051, "c": 6.669, "beta": 126.51}, "sites": [["Cu", "4b", 0, 0.2351, 0], ["Hg", "2a", 0.501, 0, 0.4883], ["Si", "2a", 1.0006, 0, 0.4774], ["Se", "2a", 0.6435, 0, 0.2122], ["Se", "4b", 0.1289, 0.2204, 0.7511], ["S", "2a", 0.0912, 0, 0.2314]], "relaxed_in": "r²SCAN", "starting_structure": "a calculated one from the Open Quantum Materials Database"}, "ground_state": {"method": "r²SCAN", "program": "dft", "energy_above_hull_meV_per_atom": 11, "magnetic_order": "none"}, "notes_on_the_results": {"notes": ["The undoped crystal's own electrons and holes change the coefficient by 10 μV/K or more up to 10¹⁹ per cm³ at 600 K and up to 10²⁰ at 900 K, and the second set's often at heavier doping and lower temperature too. Those values, of which some even have their sign reversed, hang on the gap, and on giving electrons and holes the same relaxation time. r²SCAN usually makes a gap too narrow. HSE06 gives these bands a gap of 1.05 eV.", "The bands have a gap of 0.35 eV, against a gap of 0.37 eV without spin–orbit coupling.", "Within 0.3 eV of their top, the valence bands have maxima at Γ (one valley), at Γ (one valley, with one spin, 0.14 eV lower), at the zone-boundary point k = (1, 0, −0.5) (one valley, 0.20 eV lower), at the zone-boundary point k = (0, 1, 0) (one valley, 0.23 eV lower) and further off at other points. Here k is in the reciprocal axes of the conventional cell. Valleys with a barrier of under 15 meV between them count as one. Where the coupling parts the spins, a valley that is named for a point may lie beside it.", "The highest power factor is sought among the dopings of 10¹⁷ to 10²¹ per cm³ that give the coefficient the carriers' own sign, and leave the Fermi level within 0.5 eV of the gap. At 300, 600 and 900 K it is still rising at one of those limits. At 300 K its coefficient is under 100 μV/K in size, so the carriers' own conduction of heat would leave a poor thermoelectric."]}, "run_times": {"this_property": ["r²SCAN+SOC single point with band energies, 4 runs (8 atoms, 5×5×5 k-mesh): from 23 s (bands at 35 k-points) to 1.8 min (bands at 250 k-points) on 16 vCPUs (AMD EPYC), summing to 4.4 min.", "BoltzTraP2, band interpolation and Boltzmann transport (8 atoms, 12 bands, 584 irreducible k-points): 34 s on 4 vCPUs (Intel Xeon).", "BoltzTraP2, band interpolation and search for valleys (8 atoms, 12 bands, 584 irreducible k-points): 32 s on 4 vCPUs (Intel Xeon).", "Together these used 75 vCPU-minutes."]}}